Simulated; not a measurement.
{"formula": "LuNb6Cl18", "space_group": "R-3", "property": "effective masses", "method": {"name": "r²SCAN+rVV10 without spin–orbit coupling or phonons, as the bare bands' conductivity masses, averaged over each edge's carriers at 300 K", "program": "The DFT code and BoltzTraP2 26.3.1", "known_error": "We have no test on magnets or on bands as narrow as its electrons' and holes', whose masses depend strongly on the functional, and whose real carriers often hop as small polarons."}, "notes": ["A carrier's mass is the harmonic mean over directions.", "The distance to the next band is the least at one k-point, among the states within 0.1 eV of the edge.", "The moments are held in their order, which a real crystal may have lost at 300 K. Another order, even of nearly the same energy, can halve or double a heavy mass.", "Values are capped at 50 mₑ. A heavier mass is only rough, and the interpolation's noise can make it far too light.", "The remaining notes are on the crystal's structure and ground state.", "r²SCAN+rVV10 can choose the wrong magnetic order, or give one to a crystal that really has none."], "caution": "Some of these results are doubtful; see the notes after them.", "structure": {"cell": {"a": 9.215, "c": 25.175}, "sites": [["Lu", "3a", 0, 0, 0], ["Nb", "18f", 0.0421, 0.202, 0.5479], ["Cl", "18f", 0.0338, 0.2452, 0.9411], ["Cl", "18f", 0.0484, 0.2341, 0.3892], ["Cl", "18f", 0.0533, 0.2462, 0.1674]], "relaxed_in": "r²SCAN+rVV10", "starting_structure": "a calculated one from the Materials Project"}, "values": {"electron_mass_mₑ": "over 50", "electron_masses_by_direction_mₑ": {"in the ab plane": "over 50", "along c": "over 50"}, "electron_density_of_states_mass_mₑ": 12, "effective_density_of_conduction_states_at_300_K_per_cm3": 1e+21, "distance_to_the_next_conduction_band_of_its_spin_eV": 0.75, "hole_mass_mₑ": "over 50", "hole_masses_by_direction_mₑ": {"in the ab plane": "over 50", "along c": "over 50"}, "hole_density_of_states_mass_mₑ": 9.7, "effective_density_of_valence_states_at_300_K_per_cm3": 7.6e+20, "distance_to_the_next_valence_band_of_its_spin_eV": 1.0}, "ground_state": {"method": "r²SCAN+rVV10", "program": "dft", "energy_above_hull_meV_per_atom": 0, "magnetic_order": "antiferromagnetic", "kind_of_order_is_decided_in_this_method": false}, "notes_on_the_results": {"notes": ["Electrons: 61 mₑ in the ab plane and 1400 along c, with a harmonic mean of 89. Their density-of-states mass, with all bands and valleys, is 12.0 mₑ. At the edge's own wavevector, the next band of its spin lies 0.81 eV higher. Among the states within 0.1 eV of the edge, that vertical distance falls to about 0.75 eV.", "Holes: 60 mₑ in the ab plane and 1000 along c, with a harmonic mean of 87. Their density-of-states mass, with all bands and valleys, is 9.73 mₑ. At the edge's own wavevector, the next band of its spin lies 1.05 eV lower. Among the states within 0.1 eV of the edge, that vertical distance falls to about 1.00 eV.", "The gap of these bands, 0.29 eV, is well under HSE06's, 0.70, so their edges may be other states than the real ones, or have other shapes.", "The magnetic cell is twice as large as the crystal's primitive cell. That folds the bands, so the next band can be the same one, brought from another wavevector.", "The remaining notes are on the crystal's structure and ground state.", "The magnetic order is undecided, since the lowest states are too close to rank with confidence. Each spin is spread over several atoms or lies between them. The spin density's absolute value adds up to 1.15 μB per formula unit, and the moments within atomic spheres, without their signs, to 0.62. The state that counts as parallel spins has a net moment of 1.00 μB per formula unit.", "The gap depends on the order: in r²SCAN+rVV10 and on the same k-points, another state, with a net moment of 1.0 μB per formula unit, has a gap that is 0.06 eV narrower.", "In r²SCAN+rVV10, a gap as narrow as this crystal's is often half the real one, or less."]}, "run_times": {"this_property": ["r²SCAN+rVV10 single point with band energies, 4 runs (50 atoms, 32 k-points, spin-polarised): from 58 s (bands at 39 k-points) to 15 min (bands at 320 k-points) on 16 vCPUs (Intel Xeon), summing to 33 min.", "r²SCAN+rVV10 single point with band energies (50 atoms, 32 k-points, bands at 1 k-point, spin-polarised): 78 s on 4 vCPUs (Intel Xeon).", "BoltzTraP2, band interpolation and Boltzmann transport (50 atoms, 4 bands, 12 irreducible k-points): 4 s on 4 vCPUs (Intel Xeon).", "Together these used 8.9 vCPU-hours."]}}